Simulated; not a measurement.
{"formula": "FeV5Te12", "space_group": "P2_1/m", "property": "relaxed structure and formation energy", "method": {"name": "r²SCAN+rVV10", "program": "dft", "known_error": "On layered crystals in our tests, it missed measured formation enthalpies by 0.08 eV per atom and volumes by 1.9% on average. Its competing phases and elements may have used any of our builds. Put on one zero, their energies agreed within 0.13 meV per atom in nine of ten, but about one magnetic run in fifty ended in another state."}, "notes": ["A learned potential took the relaxation's first steps, and DFT finished it. No distortion of lower symmetry was looked for, except any that an order of spins or orbitals brings, so the crystal may be unstable against one.", "The values with spin–orbit coupling rest on a further run, with no atom moved and the spins started along c. All the others leave it out.", "The hull is built from a list of measured and predicted phases of these elements, in the same method. Most of those were relaxed by a learned potential and then loosely by DFT, which in a few left the potential's cell as it was.", "In our tests the cohesive energies of 22 transition metals missed by 0.4 eV per atom on average, and a compound carries its elements' errors in proportion.", "The states at the Fermi level are averaged over about 0.1 eV.", "A label such as V1 counts that element's sites, in the structure's order.", "The formation energy is relative to ferromagnetic bcc Fe, bcc V and trigonal Te.", "Our list of phases has no other structure of this formula, so none was compared.", "r²SCAN+rVV10 can give a metal moments that are too large, or that the real one lacks, and can choose the wrong order."], "caution": "Some of these results are doubtful; see the notes after them.", "structure": {"cell": {"a": 6.518, "b": 10.984, "c": 13.191, "beta": 97.43}, "sites": [["Fe", "2e", 0.2271, 0.25, 0.4979], ["V", "2e", 0.7147, 0.25, 0.0039], ["V", "4f", 0.2127, 0.59, 0.4998], ["V", "4f", 0.2848, 0.0769, 0.9975], ["Te", "2e", 0.1089, 0.25, 0.1093], ["Te", "2e", 0.3834, 0.25, 0.8646], ["Te", "2e", 0.5416, 0.25, 0.3848], ["Te", "2e", 0.9662, 0.25, 0.6359], ["Te", "4f", 0.0576, 0.0838, 0.367], ["Te", "4f", 0.1054, 0.5847, 0.1134], ["Te", "4f", 0.3858, 0.5831, 0.8599], ["Te", "4f", 0.4484, 0.0862, 0.609]], "relaxed_in": "r²SCAN+rVV10", "before_relaxation": {"source": "a calculated one from the Alexandria database", "space_group": "C2/m", "cell": {"a": 6.222, "b": 10.78, "c": 14.469, "beta": 97.94}, "sites": [["Fe", "2a", 0, 0, 0], ["V", "2d", 0, 0.5, 0.5], ["V", "4g", 0, 0.3333, 0], ["V", "4h", 0, 0.1664, 0.5], ["Te", "4i", 0.1279, 0, 0.379], ["Te", "4i", 0.2849, 0, 0.8822], ["Te", "8j", 0.1277, 0.3333, 0.3788], ["Te", "8j", 0.199, 0.1613, 0.1178]]}}, "values": {"formation_energy_eV_per_atom": -0.378, "energy_above_hull_meV_per_atom": 94, "cohesive_energy_eV_per_atom": 3.69, "band_gap_eV": 0.0, "states_at_fermi_level_per_eV_per_atom": 0.38, "unenhanced_sommerfeld_coefficient_mJ_per_K2_per_mol_of_atoms": 0.9, "density_g_per_cm3": 6.53, "volume_Å3_per_atom": 26.01, "magnetic_order": "ferromagnetic", "kind_of_order_is_decided_in_this_method": false, "net_moment_μB_per_formula_unit": 9.18, "formation_energy_with_spin_orbit_eV_per_atom": -0.378, "band_gap_with_spin_orbit_eV": 0.0, "states_at_fermi_level_with_spin_orbit_per_eV_per_atom": 0.39, "dimensions_of_bonding": 2, "is_polar": false, "nearest_neighbours_Å": {"Fe–Te": 2.63, "V–Te": 2.65}, "neighbours": {"Fe": "6 Te (2 at 2.63, 3 at 2.65 and 1 at 2.69 Å) [FeTe₆ octahedron, angles 85 to 101°]", "V1 and V2": "6 Te at 2.65 to 2.79 Å [VTe₆ octahedron, angles 80 to 102°]", "V3": "6 Te at 2.67 to 2.77 Å and 1 V at 3.27 Å [VTe₆ octahedron, angles 81 to 104°]", "Te1 and Te6": "3 V at 2.70 to 2.77 Å", "Te2 and Te7": "3 V at 2.65 to 2.72 Å", "Te3, Te4, Te5 and Te8": "1 Fe at 2.63 to 2.69 Å and 2 V at 2.65 to 2.79 Å"}, "shortest_distances_of_other_pairs_Å": {"Fe–V": 3.37}, "lowest_mixture_of_other_formulas": [{"formula": "VTe2", "space_group": "Pa-3", "share_of_atoms": 0.833, "formation_energy_eV_per_atom": -0.547, "structure_is_by_analogy": true}, {"formula": "FeTe2", "space_group": "Pnnm", "share_of_atoms": 0.167, "formation_energy_eV_per_atom": -0.103, "structure_is_from": "the Materials Project"}], "energy_above_that_mixture_meV_per_atom": 94}, "notes_on_the_results": {"notes": ["The crystal's relaxation began in space group C2/m with 18 atoms in the primitive cell, and didn't keep that symmetry.", "Through its 6 Te, Fe shares edges with 6 V. Through their 6 Te, V1 and V3 each share edges with 6 V. Through its 6 Te, V2 shares edges with 3 Fe and 3 V.", "The strongest bonds, judged by their lengths, form layers, and the shortest contact between those is Te–Te at 3.79 Å.", "The magnetic order is undecided, since the lowest states are too close to rank with confidence."]}, "run_times": {"relaxation_and_ground_state": ["The learned potential PET-OMat, first guess at the structure, which DFT may not use (18 atoms): 11 s on 4 vCPUs (AMD EPYC).", "r²SCAN+rVV10 single point, 49 runs: from 12 s (18 atoms, 64 k-points, light settings) to 3.9 min (36 atoms, 108 k-points, spin-polarised) on 16 vCPUs, summing to 46 min.", "r²SCAN+rVV10 relaxation, 21 runs (spin-polarised): from 45 s (36 atoms, 54 k-points, 2 steps) to 17 min (72 atoms, 24 k-points, 10 steps) on 16 vCPUs, summing to 2.0 h.", "r²SCAN+rVV10 single point with band energies (36 atoms, 108 k-points, bands at 107 k-points, spin-polarised): 12 min on 16 vCPUs (Intel Xeon).", "r²SCAN+rVV10 single point with density of states (36 atoms, 30 k-points, 240-point k-mesh for the density of states, spin-polarised): 3.6 min on 16 vCPUs (Intel Xeon).", "r²SCAN+rVV10+SOC single point with density of states (36 atoms, 30 k-points, 240-point k-mesh for the density of states): 16 min on 16 vCPUs (Intel Xeon).", "Together these used 53 vCPU-hours."]}}